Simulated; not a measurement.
{"formula": "Fe2CoAuN", "space_group": "P4/mmm", "property": "relaxed structure and formation energy", "method": {"name": "r²SCAN", "program": "our DFT code", "known_error": "On magnetic metals in our tests, it missed measured formation enthalpies by 0.08 eV per atom and volumes by 2% on average. Its competing phases and elements may have used any of our builds. Put on one zero, their energies agreed within 0.13 meV per atom in nine of ten, but about one magnetic run in fifty ended in another state."}, "notes": ["A learned potential took the relaxation's first steps, and DFT finished it. No distortion of lower symmetry was looked for, except any that an order of spins or orbitals brings, so the crystal may be unstable against one.", "The values with spin–orbit coupling rest on a further run, with no atom moved and the spins started along c. All the others leave it out. In our tests on six compounds, our DFT code and VASP differed by 0.01 eV per atom on average in the coupling's effect on the formation energy.", "The hull is built from a list of measured and predicted phases of these elements, in the same method. Most of those were relaxed by a learned potential and then loosely by DFT, which in a few left the potential's cell as it was.", "In our tests the cohesive energies of 22 transition metals missed by 0.4 eV per atom on average, and a compound carries its elements' errors in proportion.", "The states at the Fermi level are averaged over about 0.1 eV.", "Our list of phases has no other structure of this formula, so none was compared.", "r²SCAN can give a metal moments that are too large, or that the real one lacks, and can choose the wrong order."], "structure": {"cell": {"a": 3.866, "c": 3.871}, "sites": [["Fe", "2e", 0, 0.5, 0.5], ["Co", "1a", 0, 0, 0], ["Au", "1c", 0.5, 0.5, 0], ["N", "1b", 0, 0, 0.5]], "relaxed_in": "r²SCAN", "before_relaxation": {"source": "a calculated one from the Alexandria database", "space_group": "P4/mmm", "cell": {"a": 3.876, "c": 3.866}, "sites": [["Fe", "2e", 0, 0.5, 0.5], ["Co", "1a", 0, 0, 0], ["Au", "1c", 0.5, 0.5, 0], ["N", "1b", 0, 0, 0.5]]}}, "values": {"formation_energy_eV_per_atom": -0.059, "energy_above_hull_meV_per_atom": 89, "cohesive_energy_eV_per_atom": 4.51, "band_gap_eV": 0.0, "states_at_fermi_level_per_eV_per_atom": 0.68, "unenhanced_sommerfeld_coefficient_mJ_per_K2_per_mol_of_atoms": 1.61, "density_g_per_cm3": 10.95, "volume_Å3_per_atom": 11.57, "magnetic_order": "ferromagnetic", "kind_of_order_is_decided_in_this_method": true, "net_moment_μB_per_formula_unit": 7.18, "formation_energy_with_spin_orbit_eV_per_atom": -0.069, "band_gap_with_spin_orbit_eV": 0.0, "states_at_fermi_level_with_spin_orbit_per_eV_per_atom": 0.7, "dimensions_of_bonding": 3, "is_polar": false, "nearest_neighbours_Å": {"Fe–N": 1.93, "Co–N": 1.94, "Co–Au": 2.73}, "neighbours": {"Fe": "2 N at 1.93 Å (180° apart), 4 Fe at 2.73 Å, 4 Co at 2.74 Å and 4 Au at 2.74 Å", "Co": "2 N at 1.94 Å (180° apart), 4 Au at 2.73 Å and 8 Fe at 2.74 Å", "Au": "4 Co at 2.73 Å and 8 Fe at 2.74 Å [cuboctahedron]", "N": "4 Fe at 1.93 Å and 2 Co at 1.94 Å [NFe₄Co₂ octahedron]"}, "shortest_distances_of_other_pairs_Å": {"Co–Co": 3.87, "Au–Au": 3.87}, "lowest_mixture_of_other_formulas": [{"formula": "FeCo", "space_group": "Pm-3m", "share_of_atoms": 0.4, "formation_energy_eV_per_atom": -0.219, "structure_is_from": "the Materials Project"}, {"formula": "FeN", "space_group": "F-43m", "share_of_atoms": 0.4, "formation_energy_eV_per_atom": -0.15, "structure_is_from": "the Materials Project"}, {"formula": "Au", "share_of_atoms": 0.2}], "energy_above_that_mixture_meV_per_atom": 89, "lower_form_from_the_search_of_magnetic_orders": {"space_group": "Pmmm", "cell": {"a": 3.811, "b": 3.87, "c": 3.938}, "sites": [["Fe", "1a", 0, 0, 0], ["Fe", "1d", 0.5, 0, 0.5], ["Co", "1f", 0.5, 0.5, 0], ["Au", "1g", 0, 0.5, 0.5], ["N", "1b", 0.5, 0, 0]]}}, "notes_on_the_results": {"notes": ["The search of magnetic orders also led to another form, with space group Pmmm and 11.62 Å³ per atom, which is 3 meV per atom lower. That form is ferromagnetic, with moments of up to 2.70 μB within atomic spheres.", "Neighbours in that form: Fe1 has 2 N at 1.91 Å (180° apart), 4 Co at 2.72 Å, 4 Fe at 2.74 Å and 4 Au at 2.76 Å. Fe2 has 2 N at 1.97 Å (180° apart), 4 Au at 2.72 Å, 4 Fe at 2.74 Å and 4 Co at 2.76 Å. Co has 2 N at 1.93 Å (180° apart), 8 Fe (4 at 2.72 and 4 at 2.76 Å) and 4 Au at 2.74 Å. Au has 8 Fe (4 at 2.72 and 4 at 2.76 Å) and 4 Co at 2.74 Å [cuboctahedron]. N has 4 Fe (2 at 1.91 and 2 at 1.97 Å) and 2 Co at 1.93 Å [NFe₄Co₂ octahedron]. The shortest Co–Co distance is 3.81 Å and Au–Au 3.81 Å.", "The other values and the later notes are of the crystal, and not of that form.", "The formation energy is relative to ferromagnetic bcc Fe, ferromagnetic fcc Co (lower in r²SCAN than its usual form), fcc Au and N₂ molecules."]}, "run_times": {"relaxation_and_ground_state": ["The learned potential PET-OMat, first guess at the structure, which DFT may not use (5 atoms): 10 s on 4 vCPUs (AMD EPYC).", "Our DFT code, r²SCAN single point, 16 runs: from 6 s (5 atoms, 686 k-points, light settings) to 49 s (10 atoms, 350 k-points, spin-polarised, light settings) on 4 vCPUs (AMD EPYC), summing to 5.5 min.", "Our DFT code, r²SCAN single point, 7 runs (spin-polarised): from 13 s (10 atoms, 7×7×7 k-mesh, light settings) to 42 s (20 atoms, 405 k-points) on 16 vCPUs, summing to 2.7 min.", "Our DFT code, r²SCAN relaxation (5 atoms, 640 k-points, spin-polarised, 6 steps): 23 s on 4 vCPUs (AMD EPYC).", "Our DFT code, r²SCAN relaxation, 5 runs (spin-polarised): from 16 s (10 atoms, 384 k-points, 6 steps) to 54 s (20 atoms, 192 k-points, 11 steps) on 16 vCPUs (AMD EPYC), summing to 2.2 min.", "Our DFT code, r²SCAN single point with band energies (5 atoms, 1,458 k-points, bands at 333 k-points, spin-polarised): 8 s on 16 vCPUs (AMD EPYC).", "Our DFT code, r²SCAN single point with density of states (5 atoms, 384 k-points, 3,072-point k-mesh for the density of states, spin-polarised): 81 s on 4 vCPUs (AMD EPYC).", "Our DFT code, r²SCAN+SOC single point with density of states (5 atoms, 384 k-points, 3,072-point k-mesh for the density of states): 1.7 min on 16 vCPUs (AMD EPYC).", "Together these used 2.3 vCPU-hours."]}}